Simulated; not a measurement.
{"formula": "CsCu3O2", "space_group": "P-3m1", "property": "elastic stiffness", "method": {"name": "r²SCAN, from the stresses under strains of about 1% with the atoms relaxed, at 0 K", "program": "dft", "known_error": "In our tests of r²SCAN on semiconductors and insulators without moments, the bulk modulus was typically 6% from the measured one (167 crystals), and the shear modulus 4%, mostly too high (57)."}, "notes": ["The constants are the independent ones, in Voigt's notation, with x along a and y in the plane of a and b.", "The first three moduli are a polycrystal's, as Hill's means of Reuss's and Voigt's bounds, and they give the sound speeds and the Debye temperature. The hydrostatic bulk modulus is a single crystal's, in the limit of zero pressure. The minimum conductivity is Cahill's estimate of what vibrations alone would carry in the same solid fully disordered, at high temperature, and isn't the crystal's.", "An elastically stable crystal can still have unstable vibrations.", "The remaining notes are on the crystal's structure and ground state.", "r²SCAN puts Cu's and Ag's filled d levels too high, so such a compound's gap is typically 0.8 to 1.5 eV too narrow, and can close."], "values": {"bulk_modulus_GPa": 21.1, "shear_modulus_GPa": 10.0, "young_modulus_GPa": 25.8, "poisson_ratio": 0.3, "elastically_stable": true, "elastic_constants_GPa": {"C11": 44.0, "C12": 19.1, "C13": 11.8, "C33": 26.2, "C44": 7.7, "C14": 0.7}, "density_g_per_cm3": 4.68, "hydrostatic_bulk_modulus_GPa": 20.1, "bulk_modulus_bounds_GPa": [20.1, 22.2], "shear_modulus_bounds_GPa": [9.6, 10.3], "universal_anisotropy_index": 0.48, "bulk_over_shear_modulus": 2.12, "young_moduli_along_x_y_z_GPa": [33.7, 33.7, 21.8], "linear_compressibilities_along_x_y_z_per_TPa": [10.5, 10.5, 28.7], "longitudinal_sound_speed_km_per_s": 2.71, "transverse_sound_speed_km_per_s": 1.46, "mean_sound_speed_km_per_s": 1.63, "debye_temperature_K": 176, "minimum_lattice_thermal_conductivity_W_per_m_K": 0.41}, "structure": {"cell": {"a": 5.106, "c": 5.59}, "sites": [["Cs", "1a", 0, 0, 0], ["Cu", "3f", 0.5, 0, 0.5], ["O", "2d", "1/3", "2/3", 0.3047]], "relaxed_in": "r²SCAN", "starting_structure": "a measured one from the Crystallography Open Database"}, "ground_state": {"method": "r²SCAN", "program": "dft", "energy_above_hull_meV_per_atom": 0, "magnetic_order": "none"}, "run_times": {"this_property": ["r²SCAN relaxation in a fixed cell for the elastic constants, 5 runs (6 atoms, 144 k-points): from 9 s (1 step) to 15 s (3 steps) on 4 vCPUs (AMD EPYC), summing to 64 s."]}}